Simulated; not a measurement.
{"formula": "NaAcOCl2", "space_group": "P4/nmm", "property": "refractive index and optical absorption", "method": {"name": "r²SCAN by independent particles, moved to HSE06's gap, without excitons, local fields, phonons or spin–orbit coupling", "program": "dft", "known_error": "In our tests on 54 crystals with direct gaps over 1.2 eV, it missed the refractive index measured below the gap by 3% on average, while Abbe numbers were about a quarter too high, and absorption near the edge was often only half the measured."}, "notes": ["The remaining notes are on the crystal's structure and ground state.", "The gap in r²SCAN is typically 20 to 30% too narrow, by our tests."], "caution": "Some of these results are doubtful; see the notes after them.", "values": {"refractive_index_at_long_wavelengths": 1.76, "electronic_permittivity": 3.11, "refractive_index_at_589_nm": 1.79, "refractive_index_at_589_nm_by_polarisation": {"across c": 1.79, "along c": 1.77}, "birefringence_at_long_wavelengths": 0.024, "birefringence_at_589_nm": 0.025, "abbe_number": 49, "onset_of_direct_absorption_at_1_per_μm_eV": 6.23, "onset_above_band_gap_eV": 0.35, "onset_of_direct_absorption_at_10_per_μm_eV": 7.18, "direct_absorption_at_589_nm_per_μm": 0, "efficiency_of_an_ideal_solar_cell_0.5_μm_thick_by_direct_absorption_percent": 0.0}, "structure": {"origin_choice": 2, "cell": {"a": 4.17, "c": 13.102}, "sites": [["Na", "2c", 0.25, 0.25, 0.4047], ["Ac", "2c", 0.25, 0.25, 0.9002], ["O", "2a", 0.75, 0.25, 0], ["Cl", "2c", 0.25, 0.25, 0.2012], ["Cl", "2c", 0.25, 0.25, 0.6127]], "relaxed_in": "r²SCAN", "starting_structure": "a calculated one from the Alexandria database"}, "ground_state": {"method": "r²SCAN", "program": "dft", "energy_above_hull_meV_per_atom": 36, "magnetic_order": "none"}, "notes_on_the_results": {"notes": ["Every transition is moved up by 0.91 eV, which makes the least direct gap 5.96 eV, as in HSE06. The band gap in HSE06 is 5.88 eV, and without phonons nothing is absorbed between the two.", "The transition across r²SCAN's least direct gap, at Γ, is forbidden or nearly so: its Kane energy 2|p|²/m is under 0.01 eV. The first transition at that point whose mean Kane energy is 1 eV or more lies 0.23 eV higher.", "Some polarisation reaches 1 per μm at 6.21 eV, and at 6.62 eV all of them do, a spread of 0.41 eV. By axis, it is first reached at 6.21 eV across c and 6.62 eV along c.", "Up to 13 eV, the mean ε₂, smoothed by 0.1 eV, has peaks of 4.8 at 8.5 eV, 7.0 at 9.4 eV, 6.1 at 10.0 eV and 3.5 at 12.2 eV.", "Spin–orbit coupling, which is left out, narrows the least direct gap by 0.13 eV, and may move the onsets by as much.", "The onsets share the error of HSE06's gap. In our tests on crystals other than halides to which it gave 4 to 6 eV, HSE06 missed 14 measured band gaps by 0.4 eV on average, nearly always too narrow, and 28 edges of absorption by as much, either way."]}, "run_times": {"this_property": ["HSE06 single point with band energies (10 atoms, 36 k-points, bands at 4 k-points): 13 s on 16 vCPUs (Intel Xeon).", "r²SCAN single point with independent-particle optics, 2 runs (10 atoms, 100 k-points): 18 s (1 k-point for the optics, 49 empty bands) and 3.9 min (67 empty bands, k·p interpolation between the k-points) on 4 vCPUs (Intel Xeon).", "Together these used 20 vCPU-minutes."]}}